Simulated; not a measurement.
{"formula": "Li3Ca2NbO6", "space_group": "C2/m", "property": "electric field gradients and quadrupole couplings", "method": {"name": "r²SCAN", "program": "dft", "known_error": "In our tests on 74 crystals, 83 quadrupole couplings of various elements lay typically 10% from the measured ones, and within 25% four times in five, though small ones can be far off."}, "notes": ["The gradients are for atoms at rest. Vzz is the tensor's principal value of largest size. A coupling is the size of eQVzz/h, for the isotope's tabulated quadrupole moment Q (Stone, IAEA, INDC(NDS)-0833, 2021). A site's number counts its element's sites in the structure's order.", "The remaining notes are on the crystal's structure and ground state.", "In a wide-gap oxide of Ti, V, Nb, Ta, Mo or W, the gap in r²SCAN is typically 0 to 15% below the measured edge of absorption, by our tests."], "caution": "Some of these results are doubtful; see the notes after them.", "structure": {"cell": {"a": 5.555, "b": 10.004, "c": 5.196, "beta": 108.54}, "sites": [["Li", "2a", 0, 0, 0], ["Li", "4g", 0, 0.3711, 0], ["Ca", "4h", 0, 0.1699, 0.5], ["Nb", "2d", 0, 0.5, 0.5], ["O", "4i", 0.2709, 0, 0.7323], ["O", "8j", 0.2134, 0.3574, 0.7347]], "relaxed_in": "r²SCAN", "starting_structure": "a calculated one from the Alexandria database"}, "values": {"sites": {"Li1": {"Vzz_1e21_V_per_m2": 0.132, "asymmetry": 0.77, "isotope": "7Li", "quadrupole_coupling_size_MHz": 0.127, "highest_NQR_line_MHz": 0.07}, "Li2": {"Vzz_1e21_V_per_m2": -0.164, "asymmetry": 0.42, "isotope": "7Li", "quadrupole_coupling_size_MHz": 0.159, "highest_NQR_line_MHz": 0.082}, "Ca": {"Vzz_1e21_V_per_m2": 2.27, "asymmetry": 0.16, "isotope": "43Ca", "quadrupole_coupling_size_MHz": 2.24, "highest_NQR_line_MHz": 0.478}, "Nb": {"Vzz_1e21_V_per_m2": 1.89, "asymmetry": 0.61, "Vzz_axis": "towards a neighbouring O", "isotope": "93Nb", "quadrupole_coupling_size_MHz": 14.6, "highest_NQR_line_MHz": 2.36}, "O1": {"Vzz_1e21_V_per_m2": -0.49, "asymmetry": 0.56, "isotope": "17O", "quadrupole_coupling_size_MHz": 0.301, "highest_NQR_line_MHz": 0.086}, "O2": {"Vzz_1e21_V_per_m2": 0.37, "asymmetry": 0.83, "isotope": "17O", "quadrupole_coupling_size_MHz": 0.228, "highest_NQR_line_MHz": 0.062}}}, "ground_state": {"method": "r²SCAN", "program": "dft", "energy_above_hull_meV_per_atom": 48, "magnetic_order": "none"}, "notes_on_the_results": {"notes": ["By Löwdin's projections, Nb's d orbitals hold 3.14 electrons, and dxy + dx²−y² − (dxz + dyz)/2 − dz² is +0.02, with z along the axis of Vzz. These counts move charge from anions to cations, so they compare only between sites with like neighbours, and to about 0.03 electron. A positive imbalance makes Vzz more positive, but uneven p orbitals, which aren't counted, often outweigh it.", "Where the asymmetry is near 1, Vzz's sign and axis say little."]}, "run_times": {"this_property": ["r²SCAN single point with electric field gradients (12 atoms, 288 k-points): 7 s on 4 vCPUs (AMD EPYC).", "r²SCAN single point (12 atoms, 288 k-points): 9 s on 4 vCPUs (AMD EPYC).", "Together these used 64 vCPU-seconds."]}}